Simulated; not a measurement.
{"formula": "K2PmHoTe4", "space_group": "P2/m", "property": "effective masses", "method": {"name": "r²SCAN+rVV10 without spin–orbit coupling or phonons, as the bare bands' conductivity masses, averaged over each edge's carriers at 300 K", "program": "Our DFT code and BoltzTraP2 26.3.1", "known_error": "We have no test with 4f electrons in the core, and in our tests against HSE06 with spin–orbit coupling, r²SCAN's mean masses were 8% off for the electrons of 12 semiconductors and 13% off for the holes of nine, which were mostly too light."}, "notes": ["A carrier's mass is the harmonic mean over directions.", "The distance to the next band is the least at one k-point, among the states within 0.1 eV of the edge.", "Spin–orbit coupling on its heavy atoms can change the masses markedly.", "Real 4f levels, which are left out, can lie within the gap, and then take the place of a band edge.", "Spin–orbit coupling splits a degenerate valence top, and can make the holes' density-of-states mass lighter.", "Coordinates of k are in the reciprocal axes of the conventional cell.", "The remaining notes are on the crystal's structure and ground state.", "Pm and Ho are calculated as trivalent, with their 4f electrons held in the core, so those moments and levels are left out. Their PAW files are pslibrary's, regenerated with an added f projector that was set by agreement with VASP.", "The gap in r²SCAN+rVV10 is typically 20 to 30% too narrow, by our tests.", "With spin–orbit coupling a gap in r²SCAN+rVV10 is usually too narrow, so it needn't be nearer the real one than the gap without.", "The ground state's values with spin–orbit coupling are our DFT code's without it, plus the changes that VASP finds in r²SCAN, since our DFT code can't add it with our PAW files that hold 4f electrons in the core."], "caution": "The crystal's structure or ground state is in some doubt; see the notes after the results.", "structure": {"cell": {"a": 7.789, "b": 4.494, "c": 8.511, "beta": 107.75}, "sites": [["K", "1a", 0, 0, 0], ["K", "1e", 0.5, 0.5, 0], ["Pm", "1f", 0, 0.5, 0.5], ["Ho", "1g", 0.5, 0, 0.5], ["Te", "2m", 0.2449, 0, 0.7153], ["Te", "2n", 0.269, 0.5, 0.2881]], "relaxed_in": "r²SCAN+rVV10", "starting_structure": "a calculated one from the Alexandria database"}, "values": {"electron_mass_mₑ": 0.51, "electron_masses_by_direction_mₑ": {"along b": 0.41, "along a": 0.46, "normal to the ab plane": 0.78}, "electron_density_of_states_mass_mₑ": 1.0, "effective_density_of_conduction_states_at_300_K_per_cm3": 2.5e+19, "conduction_bottom_at": "zone-boundary point k = (0.5, 0.5, −0.5)", "distance_to_the_next_conduction_band_eV": 0.02, "hole_mass_mₑ": 0.52, "hole_masses_by_direction_mₑ": {"along a": 0.37, "along b": 0.37, "normal to the ab plane": 2.1}, "hole_density_of_states_mass_mₑ": 1.0, "effective_density_of_valence_states_at_300_K_per_cm3": 2.5e+19, "valence_top_at": "Γ", "distance_to_the_next_valence_band_eV": 0.0}, "ground_state": {"method": "r²SCAN+rVV10", "program": "our DFT code", "energy_above_hull_meV_per_atom": 3, "magnetic_order_without_4f_moments": "none"}, "notes_on_the_results": {"notes": ["The conduction band comes within 0.02 eV of its bottom at Γ too.", "Two bands meet at the valence top, to within 5 meV.", "The remaining notes are on the crystal's structure and ground state.", "The ground state's band edges weren't searched for again with spin–orbit coupling, so its gap with that may be too wide."]}, "run_times": {"this_property": ["Our DFT code, r²SCAN+rVV10 single point with band energies, 6 runs (8 atoms, 32 k-points): from 6 s (bands at 63 k-points) to 13 s (bands at 320 k-points) on 16 vCPUs, summing to 57 s.", "BoltzTraP2, band interpolation and Boltzmann transport (8 atoms, 5 bands, 642 irreducible k-points): 37 s on 4 vCPUs (AMD EPYC).", "Together these used 18 vCPU-minutes."]}}